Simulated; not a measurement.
{"series": "The ions of HfCpₙ(OH), in the gas", "what_changes": "the number of Cp ligands, n", "about": "These values are gathered from the members' own records, and the series may have further members that aren't given here. A pair of members is compared in the methods that have both. The methods disagree on it if two put it in opposite orders, each by more than any stated margin, and it's otherwise too close to tell if one is within that margin. Signs are counted likewise. A percentage is null where the mean size is within the margin. Agreement between methods doesn't show that they're right.", "quantities": [{"quantity": "the vertical ionisation energy, in eV", "methods_and_checks": ["Single points in PySCF, in a triple-zeta basis with diffuse functions (quadruple zeta for CCSD(T)), on ωB97X-D3(BJ) structures, with a shared spin–orbit shift and, unless the value is vertical, zero-point energy. A member may never have been made. The check that follows covers only the members that are marked as within it. On 24 measured vertical ionisation energies of transition metals' compounds (d⁰ and d¹⁰ halides and oxides, metallocenes and two carbonyls), ωB97M-V is off by a mean of 0.22 eV (2.3%), which passes the limit of 5% that was set beforehand, as do its trends."], "members": [{"member": "Hf(OH)", "note": "In ωB97M-V, Hf(OH)⁺ at the neutral's structure is a mixture of spins (⟨S²⟩ is 0.29, against 0.00 for a pure singlet), and no energy is corrected for that.", "ωB97M-V": 6.54, "PBE0-D3(BJ)": 6.55, "r²SCAN-D4": 6.48, "B2GP-PLYP-D3(BJ)": 6.54, "CCSD(T)": 6.6}, {"member": "HfCp(OH)", "note": "In ωB97M-V, HfCp(OH) is a mixture of spins (⟨S²⟩ is 0.31, against 0.00 for a pure singlet), and no energy is corrected for that.", "ωB97M-V": 6.39, "PBE0-D3(BJ)": 6.3, "r²SCAN-D4": 6.42, "B2GP-PLYP-D3(BJ)": 6.22, "CCSD(T)": 6.33}, {"member": "HfCp2(OH)", "ωB97M-V": 5.53, "PBE0-D3(BJ)": 5.57, "r²SCAN-D4": 5.67, "B2GP-PLYP-D3(BJ)": 5.51}], "agreement": {"margin": 0.05, "all methods": {"on_each_member's_sign": {"agree": 3, "disagree": 0}, "on_each_pair's_order": {"agree": 3, "disagree": 0}}, "PBE0-D3(BJ) against ωB97M-V": {"on_each_member's_sign": {"agree": 3, "disagree": 0}, "on_each_pair's_order": {"agree": 3, "disagree": 0}, "mean_difference": -0.0133, "mean_absolute_difference_as_percent_of_the_mean_size": 0.8, "mean_absolute_difference_in_changes_between_members_as_percent_of_their_mean_size": 12.9}, "r²SCAN-D4 against ωB97M-V": {"on_each_member's_sign": {"agree": 3, "disagree": 0}, "on_each_pair's_order": {"agree": 3, "disagree": 0}, "mean_difference": 0.0367, "mean_absolute_difference_as_percent_of_the_mean_size": 1.2, "mean_absolute_difference_in_changes_between_members_as_percent_of_their_mean_size": 19.8}, "B2GP-PLYP-D3(BJ) against ωB97M-V": {"on_each_member's_sign": {"agree": 3, "disagree": 0}, "on_each_pair's_order": {"agree": 3, "disagree": 0}, "mean_difference": -0.0633, "mean_absolute_difference_as_percent_of_the_mean_size": 1.0, "mean_absolute_difference_in_changes_between_members_as_percent_of_their_mean_size": 16.8}, "CCSD(T) against ωB97M-V": {"on_each_member's_sign": {"agree": 2, "disagree": 0}, "on_each_pair's_order": {"agree": 1, "disagree": 0}, "mean_difference": 0.0, "mean_absolute_difference_as_percent_of_the_mean_size": 0.9, "mean_absolute_difference_in_changes_between_members_as_percent_of_their_mean_size": 80.0}}}, {"quantity": "the adiabatic ionisation energy, in eV", "methods_and_checks": ["Single points in PySCF, in a triple-zeta basis with diffuse functions (quadruple zeta for CCSD(T)), on ωB97X-D3(BJ) structures, with a shared spin–orbit shift and, unless the value is vertical, zero-point energy. A member may never have been made. Each ion has the lowest form that any start reached. Other isomers weren't searched for, and may lie lower. The check that follows covers only the members that are marked as within it. On 23 measured adiabatic ionisation energies of transition metals' compounds (small oxides, carbonyls, Cp compounds and three monofluorides), ωB97M-V is off by a mean of 0.22 eV (2.9%), which passes the limit of 5% that was set beforehand, as do its trends."], "members": [{"member": "Hf(OH)", "note": "In ωB97M-V, Hf(OH)⁺ is a mixture of spins (⟨S²⟩ is 0.22, against 0.00 for a pure singlet), and no energy is corrected for that.", "ωB97M-V": 6.42, "PBE0-D3(BJ)": 6.43, "r²SCAN-D4": 6.38, "B2GP-PLYP-D3(BJ)": 6.44, "CCSD(T)": 6.5}, {"member": "HfCp(OH)", "note": "In ωB97M-V, HfCp(OH) is a mixture of spins (⟨S²⟩ is 0.31, against 0.00 for a pure singlet), and no energy is corrected for that.", "ωB97M-V": 6.1, "PBE0-D3(BJ)": 5.94, "r²SCAN-D4": 5.94, "B2GP-PLYP-D3(BJ)": 5.99, "CCSD(T)": 6.11}, {"member": "HfCp2(OH)", "ωB97M-V": 5.46, "PBE0-D3(BJ)": 5.51, "r²SCAN-D4": 5.61, "B2GP-PLYP-D3(BJ)": 5.46}], "agreement": {"margin": 0.05, "all methods": {"on_each_member's_sign": {"agree": 3, "disagree": 0}, "on_each_pair's_order": {"agree": 3, "disagree": 0}}, "PBE0-D3(BJ) against ωB97M-V": {"on_each_member's_sign": {"agree": 3, "disagree": 0}, "on_each_pair's_order": {"agree": 3, "disagree": 0}, "mean_difference": -0.0333, "mean_absolute_difference_as_percent_of_the_mean_size": 1.2, "mean_absolute_difference_in_changes_between_members_as_percent_of_their_mean_size": 21.9}, "r²SCAN-D4 against ωB97M-V": {"on_each_member's_sign": {"agree": 3, "disagree": 0}, "on_each_pair's_order": {"agree": 3, "disagree": 0}, "mean_difference": -0.0167, "mean_absolute_difference_as_percent_of_the_mean_size": 1.9, "mean_absolute_difference_in_changes_between_members_as_percent_of_their_mean_size": 32.3}, "B2GP-PLYP-D3(BJ) against ωB97M-V": {"on_each_member's_sign": {"agree": 3, "disagree": 0}, "on_each_pair's_order": {"agree": 3, "disagree": 0}, "mean_difference": -0.03, "mean_absolute_difference_as_percent_of_the_mean_size": 0.7, "mean_absolute_difference_in_changes_between_members_as_percent_of_their_mean_size": 13.5}, "CCSD(T) against ωB97M-V": {"on_each_member's_sign": {"agree": 2, "disagree": 0}, "on_each_pair's_order": {"agree": 1, "disagree": 0}, "mean_difference": 0.045, "mean_absolute_difference_as_percent_of_the_mean_size": 0.7, "mean_absolute_difference_in_changes_between_members_as_percent_of_their_mean_size": 21.9}}}, {"quantity": "the adiabatic electron affinity, in eV", "methods_and_checks": ["Single points in PySCF, in a triple-zeta basis with diffuse functions (quadruple zeta for CCSD(T)), on ωB97X-D3(BJ) structures, with a shared spin–orbit shift and, unless the value is vertical, zero-point energy. A member may never have been made. Each ion has the lowest form that any start reached. Other isomers weren't searched for, and may lie lower. The check that follows covers only the members that are marked as within it. On 36 measured adiabatic electron affinities of transition metals' compounds (mostly oxides and carbonyls, with only two halides), ωB97M-V is off by a mean of 0.20 eV (9.8%), which passes the limit of 12% that was set beforehand, as do its trends."], "members": [{"member": "Hf(OH)", "note": "In ωB97M-V the anion lies above the neutral and a free electron, so it's at best metastable. Hf(OH)⁻ holds its electron so weakly that more diffuse functions might bind it markedly more. In ωB97M-V, Hf(OH)⁻ slid away from the electronic state that it started in.", "ωB97M-V": -0.16, "PBE0-D3(BJ)": 0.08, "r²SCAN-D4": 0.19, "B2GP-PLYP-D3(BJ)": -0.12, "CCSD(T)": -0.04}, {"member": "HfCp(OH)", "note": "In ωB97M-V, HfCp(OH) is a mixture of spins (⟨S²⟩ is 0.31, against 0.00 for a pure singlet), and no energy is corrected for that. In the reference determinant of B2GP-PLYP-D3(BJ), HfCp(OH)⁻ is a mixture of spins (⟨S²⟩ is 1.05, against 0.75 for a pure doublet), which makes B2GP-PLYP-D3(BJ) less sure.", "ωB97M-V": 0.19, "PBE0-D3(BJ)": 0.27, "r²SCAN-D4": 0.31, "B2GP-PLYP-D3(BJ)": 0.24, "CCSD(T)": 0.38}, {"member": "HfCp2(OH)", "note": "In ωB97M-V the anion lies above the neutral and a free electron, so it's at best metastable. HfCp2(OH)⁻ holds its electron so weakly that more diffuse functions might bind it markedly more.", "ωB97M-V": -0.05, "PBE0-D3(BJ)": -0.02, "r²SCAN-D4": 0.02, "B2GP-PLYP-D3(BJ)": 0.08}], "agreement": {"margin": 0.05, "all methods": {"on_each_member's_sign": {"agree": 1, "disagree": 1, "too_close_to_tell": 1}, "on_each_pair's_order": {"agree": 2, "disagree": 1}}, "PBE0-D3(BJ) against ωB97M-V": {"on_each_member's_sign": {"agree": 1, "disagree": 1, "too_close_to_tell": 1}, "on_each_pair's_order": {"agree": 2, "disagree": 1}, "mean_difference": 0.117, "mean_absolute_difference_as_percent_of_the_mean_size": 87.5, "mean_absolute_difference_in_changes_between_members_as_percent_of_their_mean_size": 60.0}, "r²SCAN-D4 against ωB97M-V": {"on_each_member's_sign": {"agree": 1, "disagree": 1, "too_close_to_tell": 1}, "on_each_pair's_order": {"agree": 2, "disagree": 1}, "mean_difference": 0.18, "mean_absolute_difference_as_percent_of_the_mean_size": 135.0, "mean_absolute_difference_in_changes_between_members_as_percent_of_their_mean_size": 80.0}, "B2GP-PLYP-D3(BJ) against ωB97M-V": {"on_each_member's_sign": {"agree": 2, "disagree": 0, "too_close_to_tell": 1}, "on_each_pair's_order": {"agree": 3, "disagree": 0}, "mean_difference": 0.0733, "mean_absolute_difference_as_percent_of_the_mean_size": 55.0, "mean_absolute_difference_in_changes_between_members_as_percent_of_their_mean_size": 25.7}, "CCSD(T) against ωB97M-V": {"on_each_member's_sign": {"agree": 1, "disagree": 0, "too_close_to_tell": 1}, "on_each_pair's_order": {"agree": 1, "disagree": 0}, "mean_difference": 0.155, "mean_absolute_difference_as_percent_of_the_mean_size": 88.6, "mean_absolute_difference_in_changes_between_members_as_percent_of_their_mean_size": 20.0}}}, {"quantity": "the peak of the total cross section for ionisation by electrons, in Å²", "methods_and_checks": ["The binary-encounter-Bethe (BEB) model, on PySCF's Hartree–Fock orbitals with its threshold moved to DFT's ionisation energy, or on G₀W₀'s levels from ωB97X-D3(BJ). Both have core potentials beyond Ne. On 1 measured peak cross section of a transition metal's compound, BEB on Hartree–Fock's levels is off by 0.30 Å² (2.0%), but that is too few to judge."], "members": [{"member": "Hf(OH)", "BEB on Hartree–Fock's levels": 8.41, "BEB on G₀W₀'s levels": 8.99}, {"member": "HfCp(OH)", "note": "In ωB97M-V, HfCp(OH) is a mixture of spins (⟨S²⟩ is 0.31, against 0.00 for a pure singlet), and no energy is corrected for that.", "BEB on Hartree–Fock's levels": 18.0, "BEB on G₀W₀'s levels": 20.3}, {"member": "HfCp2(OH)", "BEB on Hartree–Fock's levels": 28.1, "BEB on G₀W₀'s levels": 32.1}], "agreement": {"BEB on G₀W₀'s levels against BEB on Hartree–Fock's levels": {"on_each_member's_sign": {"agree": 3, "disagree": 0}, "on_each_pair's_order": {"agree": 3, "disagree": 0}, "mean_difference": 2.29, "mean_absolute_difference_as_percent_of_the_mean_size": 12.6, "mean_absolute_difference_in_changes_between_members_as_percent_of_their_mean_size": 17.4}}}, {"quantity": "the mean static electronic polarisability, in Å³", "methods_and_checks": ["ωB97M-V without its VV10 term, in PySCF, with all electrons in x2c-TZVPPall and diffuse functions. The polarisability is the electronic part alone, from the dipole in small static fields. The check that follows covers only the members that are marked as within it. On 16 measured polarisabilities (of hydrides, halides, three metallocenes and OsO4), ωB97M-V is off by a mean of 0.31 Å³ (3.6%), which passes the limit of 6% that was set beforehand, as do its trends."], "members": [{"member": "Hf(OH)", "ωB97M-V": 13.9}, {"member": "HfCp(OH)", "note": "In ωB97M-V, HfCp(OH) is a mixture of spins (⟨S²⟩ is 0.31, against 0.00 for a pure singlet), and no energy is corrected for that.", "ωB97M-V": 17.3}, {"member": "HfCp2(OH)", "ωB97M-V": 21.5}]}]}